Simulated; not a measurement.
{"material": "NiAl(110) on Ta₂C(01−12) (anti-CdI₂ structure)", "family": "metal films on conducting carbides and nitrides", "design": {"metal": "NiAl(110)", "substrate": "Ta2C(01-12)"}, "interface": "NiAl(110) on Ta₂C(01−12) (anti-CdI₂ structure)", "metal_structure": "caesium chloride", "model": "A clean film on a clean face, at 0 K. It is strained to a common cell with at least six of its atoms to a layer, and never to a smaller one or a multiple of that, even where the two lattices match, so it usually meets the face at many different sites. The work of adhesion is the work to part them, or twice the metal's surface energy if that is less. The contact angle follows from it by the Young–Dupré equation.", "method": "r²SCAN+rVV10 with PAW at 450 eV, in the DFT code. The learned potential PET-MAD searched for the face's reconstruction and the film's placing, and DFT relaxed the lowest that it found, with the ceramic's lower half held and the film's outer layers rigid. There is no dipole correction. Each material's crystal and surface energy, and an insulator's band edges, were calculated once beforehand, and aren't among this design's timed runs.", "check_against_measurements": {"summary": "The work of adhesion was compared with published wetting, mostly read at second hand (Samsonov 1980, Xiao 1996, Nicholas 1998, Frage 2002, and others). Nearly all is of liquid drops, whose works were divided by 0.78, the median ratio of the liquids' measured tensions to the calculated surface energies. Only six pairs on these crystals were scored, too few for a verdict. Changes between Ag, Cu, Co and Ni on TiN were 0.89 J/m² off, against 1.68 for predicting none. The one change of substrate was 2.7 J/m² off, against a single doubtful angle for Co on ZrN, so the least change is supported only for a change of metal. On TiN and TiC, Ag, Cu, Co and Sn came out 0.5 to 1.2 J/m² too high. Pairs that reacted in the laboratory or were disputed were left out, though some are allowed here, such as Co on TiC. The angle was not scored, and the height is unchecked. Those six are all on the rock salt structure. Two that were found later, Cu on Mo₂C and Ag on Ti₂SnC, were missed by 0.1 and 0.2 J/m². The second was calculated to wet fully, so its value is just twice silver's surface energy. The other structures are unchecked, as are films of Sb, Bi and compounds.", "properties": {"work of adhesion": {"bar": "missed, with an error in a change of 1.30 J/m² where at most 0.45 was allowed, on 4 independent changes where 8 were needed", "least_change_taken_as_resolved": "1.5 J/m²"}}}, "warnings": ["The film is perfectly ordered, and none of its elements is let gather at a face. Its contact angle is only formal."], "caution": "Some of these results are doubtful; see the notes after them.", "work_of_adhesion_J_per_m2": 3.28, "work_to_part_J_per_m2": 3.28, "work_to_part_before_sides_relax_J_per_m2": 4.56, "work_to_part_by_PET_MAD_J_per_m2": 2.59, "given_back_as_sides_relax_J_per_m2": {"film": 1.08, "ceramic": 0.2}, "contact_angle_degrees": 50, "metal_surface_energy_J_per_m2": 2.0, "ceramic_surface_energy_mean_of_both_faces_J_per_m2": 3.46, "first_layer_above_highest_ceramic_atom_angstrom": 1.87, "first_layer_to_nearest_ceramic_atom": {"Al–Ta": {"least_angstrom": 2.66, "mean_angstrom": 2.74, "film_atoms": 6, "film_atoms_near_the_least": 6, "near_means_within_angstrom": 0.35}, "Al–C": {"least_angstrom": 2.41, "mean_angstrom": 3.21, "film_atoms": 6, "film_atoms_near_the_least": 1, "near_means_within_angstrom": 0.35}, "Ni–Ta": {"least_angstrom": 2.4, "mean_angstrom": 2.63, "film_atoms": 6, "film_atoms_near_the_least": 4, "near_means_within_angstrom": 0.35}, "Ni–C": {"least_angstrom": 2.04, "mean_angstrom": 3.07, "film_atoms": 6, "film_atoms_near_the_least": 2, "near_means_within_angstrom": 0.35}}, "in_the_top_angstrom_of_a_cell_of_the_bare_face": "2 Ta and 1 C", "area_angstrom2": 67.9, "film_principal_strains": [0.0111, -0.0305], "angle_as_laid_between_film_shortest_in_plane_bond_and_face_shortest_repeat_degrees": 30.4, "k_mesh": [4, 3, 1], "crystals": ["Ta₂C is indexed in P-3m1, with a = 3.103 Å, c = 4.933 Å, as DFT relaxed it. It started from the Crystallography Open Database's entry 8101059, which PET-MAD relaxed first.", "NiAl is indexed in Pm-3m, with a = 2.857 Å, as DFT relaxed it. It started from the Crystallography Open Database's entry 9008802, which PET-MAD relaxed first."], "structure_relaxed_by_PET_MAD": {"cell_angstrom": [[3.103, 7.295, 0.0], [-9.308, 0.0, 0.0], [0.0, 0.0, 26.987]], "elements": ["Ta", "Ta", "Ta", "C", "C", "C", "Ta", "Ta", "Ta", "Ta", "Ta", "Ta", "C", "C", "C", "Ta", "Ta", "Ta", "Ta", "Ta", "Ta", "C", "C", "C", "Ta", "Ta", "Ta", "Ta", "Ta", "Ta", "C", "C", "C", "Ta", "Ta", "Ta", "Ta", "Ta", "Ta", "C", "C", "C", "Ta", "Ta", "Ta", "Al", "Al", "Al", "Al", "Al", "Al", "Ni", "Ni", "Ni", "Ni", "Ni", "Ni", "Al", "Al", "Al", "Al", "Al", "Al", "Ni", "Ni", "Ni", "Ni", "Ni", "Ni", "Al", "Al", "Al", "Al", "Al", "Al", "Ni", "Ni", "Ni", "Ni", "Ni", "Ni", "Al", "Al", "Al", "Al", "Al", "Al", "Ni", "Ni", "Ni", "Ni", "Ni", "Ni"], "positions_angstrom": [[-4.653, 5.422, 5.5], [-1.55, 5.422, 5.5], [1.553, 5.422, 5.5], [-6.204, 3.929, 5.597], [-3.102, 3.929, 5.597], [0.001, 3.929, 5.597], [-4.653, 2.494, 6.101], [-1.55, 2.494, 6.101], [-7.756, 2.494, 6.101], [-6.205, 0.162, 7.158], [-3.102, 0.162, 7.158], [0.001, 0.162, 7.158], [-4.653, 5.945, 7.527], [-1.551, 5.945, 7.527], [1.552, 5.945, 7.527], [-6.205, 4.449, 7.847], [-3.102, 4.449, 7.847], [0.001, 4.449, 7.847], [-4.654, 2.131, 8.99], [-1.551, 2.131, 8.99], [-7.757, 2.131, 8.99], [-6.206, 0.624, 9.308], [-3.103, 0.624, 9.308], [-0.0, 0.624, 9.308], [-4.655, 6.408, 9.654], [-1.544, 6.409, 9.648], [1.546, 6.412, 9.647], [-6.203, 4.116, 10.795], [-3.093, 4.131, 10.81], [-0.009, 4.137, 10.827], [-4.653, 2.621, 11.113], [-1.549, 2.614, 11.125], [-7.756, 2.611, 11.086], [-6.198, 1.084, 11.44], [-3.114, 1.097, 11.481], [0.004, 1.098, 11.439], [-4.677, 6.16, 12.733], [-1.558, 6.094, 12.824], [1.536, 6.105, 12.655], [-6.22, 4.642, 12.94], [-3.102, 4.646, 12.94], [0.013, 4.606, 13.001], [-4.638, 3.189, 13.189], [-1.559, 3.075, 13.24], [-7.727, 3.083, 13.151], [-0.122, 8.114, 14.382], [1.265, 11.792, 15.548], [-2.869, 9.323, 15.334], [-4.265, 5.647, 15.43], [-5.48, 10.467, 15.61], [-7.022, 6.955, 15.312], [1.744, 9.297, 15.578], [0.265, 5.518, 14.959], [-0.646, 10.32, 15.546], [-2.169, 6.93, 15.374], [-3.32, 11.906, 15.012], [-4.904, 8.095, 15.396], [0.558, 9.901, 17.542], [-0.959, 6.296, 17.372], [-2.065, 11.137, 17.377], [-3.578, 7.49, 17.402], [-4.617, 12.369, 17.327], [-6.158, 8.661, 17.468], [1.076, 7.501, 17.466], [2.631, 11.154, 17.518], [-1.519, 8.694, 17.42], [0.018, 12.354, 17.493], [-4.097, 9.894, 17.513], [-5.664, 6.256, 17.37], [-0.221, 8.097, 19.467], [1.33, 11.745, 19.467], [-2.807, 9.313, 19.467], [-4.358, 5.666, 19.467], [-5.392, 10.529, 19.467], [-6.944, 6.881, 19.467], [1.848, 9.313, 19.467], [0.296, 5.666, 19.467], [-0.738, 10.529, 19.467], [-2.289, 6.882, 19.467], [-3.324, 11.745, 19.467], [-4.875, 8.097, 19.467], [0.555, 9.921, 21.487], [-0.997, 6.274, 21.487], [-2.031, 11.137, 21.487], [-3.582, 7.489, 21.487], [-4.616, 12.353, 21.487], [-6.168, 8.705, 21.487], [1.072, 7.489, 21.487], [2.623, 11.137, 21.487], [-1.514, 8.705, 21.487], [0.038, 12.352, 21.487], [-4.099, 9.921, 21.487], [-5.651, 6.274, 21.487]]}, "structure_relaxed_by_DFT": {"cell_angstrom": [[3.103, 7.295, 0.0], [-9.308, 0.0, 0.0], [0.0, 0.0, 26.987]], "elements": ["Ta", "Ta", "Ta", "C", "C", "C", "Ta", "Ta", "Ta", "Ta", "Ta", "Ta", "C", "C", "C", "Ta", "Ta", "Ta", "Ta", "Ta", "Ta", "C", "C", "C", "Ta", "Ta", "Ta", "Ta", "Ta", "Ta", "C", "C", "C", "Ta", "Ta", "Ta", "Ta", "Ta", "Ta", "C", "C", "C", "Ta", "Ta", "Ta", "Al", "Al", "Al", "Al", "Al", "Al", "Ni", "Ni", "Ni", "Ni", "Ni", "Ni", "Al", "Al", "Al", "Al", "Al", "Al", "Ni", "Ni", "Ni", "Ni", "Ni", "Ni", "Al", "Al", "Al", "Al", "Al", "Al", "Ni", "Ni", "Ni", "Ni", "Ni", "Ni", "Al", "Al", "Al", "Al", "Al", "Al", "Ni", "Ni", "Ni", "Ni", "Ni", "Ni"], "positions_angstrom": [[-4.653, 5.422, 5.5], [-1.55, 5.422, 5.5], [1.553, 5.422, 5.5], [-6.204, 3.929, 5.597], [-3.102, 3.929, 5.597], [0.001, 3.929, 5.597], [-4.653, 2.494, 6.101], [-1.55, 2.494, 6.101], [-7.756, 2.494, 6.101], [-6.205, 0.162, 7.158], [-3.102, 0.162, 7.158], [0.001, 0.162, 7.158], [-4.653, 5.945, 7.527], [-1.551, 5.945, 7.527], [1.552, 5.945, 7.527], [-6.205, 4.449, 7.847], [-3.102, 4.449, 7.847], [0.001, 4.449, 7.847], [-4.654, 2.131, 8.99], [-1.551, 2.131, 8.99], [-7.757, 2.131, 8.99], [-6.206, 0.624, 9.308], [-3.103, 0.624, 9.308], [0.0, 0.624, 9.308], [-4.649, 6.416, 9.632], [-1.56, 6.421, 9.622], [1.551, 6.421, 9.623], [-6.196, 4.15, 10.77], [-3.094, 4.107, 10.796], [-0.011, 4.14, 10.77], [-4.658, 2.635, 11.115], [-1.55, 2.61, 11.082], [-7.752, 2.642, 11.06], [-6.202, 1.112, 11.471], [-3.132, 1.096, 11.434], [0.006, 1.108, 11.412], [-4.599, 6.143, 12.657], [-1.579, 6.066, 12.667], [1.562, 6.165, 12.702], [-6.203, 4.677, 12.952], [-3.078, 4.571, 12.937], [-0.011, 4.654, 12.93], [-4.679, 3.208, 13.232], [-1.498, 3.017, 13.193], [-7.763, 3.192, 13.094], [-0.433, 7.998, 14.322], [0.664, 11.761, 15.258], [-3.376, 9.084, 15.129], [-4.813, 5.811, 15.372], [-5.839, 10.212, 15.462], [-7.4, 6.893, 15.365], [1.254, 9.268, 15.514], [-0.081, 5.288, 14.868], [-1.141, 10.153, 15.561], [-2.547, 6.849, 15.218], [-3.674, 11.72, 15.173], [-5.725, 8.101, 13.986], [0.114, 9.845, 17.483], [-1.39, 6.198, 17.219], [-2.509, 11.063, 17.295], [-4.032, 7.44, 17.3], [-5.077, 12.276, 17.215], [-6.593, 8.593, 17.369], [0.627, 7.444, 17.406], [2.167, 11.078, 17.325], [-1.98, 8.589, 17.333], [-0.414, 12.296, 17.357], [-4.533, 9.847, 17.448], [-6.109, 6.162, 17.383], [-0.671, 8.023, 19.369], [0.88, 11.67, 19.369], [-3.257, 9.239, 19.369], [-4.808, 5.591, 19.369], [-5.842, 10.455, 19.369], [-7.394, 6.807, 19.369], [1.398, 9.239, 19.369], [-0.154, 5.592, 19.369], [-1.188, 10.455, 19.369], [-2.74, 6.807, 19.369], [-3.774, 11.67, 19.369], [-5.325, 8.023, 19.369], [0.105, 9.847, 21.389], [-1.447, 6.199, 21.389], [-2.481, 11.063, 21.389], [-4.032, 7.415, 21.389], [-5.067, 12.278, 21.389], [-6.618, 8.631, 21.389], [0.622, 7.415, 21.389], [2.173, 11.062, 21.389], [-1.964, 8.631, 21.389], [-0.412, 12.278, 21.389], [-4.55, 9.847, 21.389], [-6.101, 6.199, 21.389]]}, "notes_on_the_results": {"warnings": ["The first layer has been pulled out of shape. For 1 of its 6 Al and 1 of its 6 Ni, the nearest atom of the film's other layers is 3.31 to 3.53 Å away, against 2.47 Å as it was laid. Parting the film just behind that layer wasn't calculated."]}, "run_times": ["search of a film's placings with PET-MAD (93 atoms): 102 s on 16 vCPUs (AMD EPYC).", "r²SCAN+rVV10 relaxation of a slab, 5 runs (45 to 93 atoms): 34 to 1,382 s each on 16 vCPUs (AMD EPYC, Intel Xeon)."]}